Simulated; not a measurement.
{"what": "Modifying a surface, as before an etch: H replaced by Cl, on Si(110), with one H on each top Si atom", "coverage": "6 exchanges in the cell, which is 4.8 per nm², or 1 for each (1×1) cell of the unreconstructed face", "series": "The coverage changes, through 1, 3, 6, 9 and 12 in the cell.", "method": "Plane-wave PAW DFT in our DFT code, with a smooth cutoff centred on 570 eV, a Γ-centred 3×3 mesh, a dipole correction, and Gaussian smearing of 0.02 eV, extrapolated to zero. Slabs and gases were relaxed in r²SCAN+rVV10. RPBE, rev-vdW-DF2 and HSE06 are single points on the r²SCAN+rVV10 structures and lattice, and of those only rev-vdW-DF2 has dispersion. The cell keeps the untreated lattice, so a modified layer can be strained. Energies have no zero-point, thermal or spin–orbit terms, and none is a barrier. Each slab's energy had a search for lower electronic states, spin-polarised ones included (a lighter one in HSE06). Each gas is the lowest of a few shapes, in each functional's own lowest spin, which needn't be the measured ground state.", "starting_surface": "H₂₄Si₆₀, over 125.4 Å². The slab was cut from the bulk crystal, with 5 atomic layers and an H-capped back. The lowest layer and its H are held.", "search": "Basin hopping with short anneals, on the learned potentials PET-MAD-XS and PET-MAD-S (1.6), which have no spin, tried 9,608 structures, with the added atoms on the surface, in its bonds and beneath it. The lowest structures on like materials and with other added elements were also tried here, first on a learned potential. The surface's own atoms could move, but none was added or lost beyond the exchange, which fixes only the net composition. A structure didn't count if a molecule had come off (but for a hydride that hydrogen bonds hold), if two like added atoms had bonded, if one lay among the held atoms, or if it stood over 6 Å above the starting top. DFT calculated 16 of them and relaxed 10, with PET-MAD-S choosing the optimiser's steps. The lowest in this cell needn't be the real surface's form, nor one that it can reach.", "known_errors": "This kind's check against measurements passed for structures, and missed for energies and levels. In r²SCAN+rVV10, 25 bond lengths of adatoms on metals, Si and Ge were off by a mean 1.3% (0.03 Å), and the commonest site was right in all 30 layers, though for I on Ni(100) the lowest structure was a rebuilt one, and not the measured overlayer. It overbound H, O, Cl and I on metals by a mean 12% of the bond to the free atom (0.41 eV in 14 cases, against a mark of 8%), and by 28% in the four with a halogen. On those 14, rev-vdW-DF2 erred by 12% and RPBE by 5%. They take the lowest calculated coverage, which can be below the measured one. In r²SCAN+rVV10, eight changes of a work function, ionisation energy or electron affinity were off by a mean 38% (0.51 eV, against a mark of 25%), and 11 of 12 measured signs were right. The largest error was 87% (2.6 eV), for O on diamond, where the search found a rebuilt layer that the real surface needn't have. No binding energy was checked on a semiconductor. Against nine measured enthalpies of reactions among main-group gases, the bare electronic energies were off by a mean 2% (0.16 eV) in r²SCAN+rVV10, 8% in RPBE, 5% in rev-vdW-DF2 and 2% in HSE06. Against four of tungsten's fluorides, which also lack spin–orbit coupling, r²SCAN+rVV10 overbound by a mean 7% (0.9 eV). Removal energies haven't been checked against measurements, and aren't etch rates. They can jump by several eV between coverages, with how well the hole heals. Of about 1,600 whose remaining atoms another calculation also reached, a fifth were over 10% lower with the rest in its lowest known form. RPBE's removal energies can be far below the others'. In one test each on Si, TiN and HfO₂, relaxing the slabs in RPBE at its own volume raised them by 1, 5 and 19% (up to 0.65 eV), which closed under a fifth of that difference. A second search, twice as hard and from another seed, ended over 0.05 eV a cell above or below the first in 3 of 78 plain overlayers, and in 33 of 76 rebuilt layers. Those 33 differed by a median 3% of the mean reaction energy (0.04 eV), and four by over 10%. On the same structures and one k-point, VASP differed from our DFT code by a mean 0.7% in both 173 reaction energies (0.01 eV) and 100 removal energies (0.03 eV).", "lowest_structure_in_r²SCAN+rVV10": "The added atoms lie on the surface, and break none of its back bonds.", "reaction_energies_eV (negative is downhill)": [{"reaction": "H(surface) + HCl(g) → Cl(surface) + H₂(g)", "mean_from_the_starting_surface": {"r²SCAN+rVV10": -0.81, "RPBE": -0.5, "rev-vdW-DF2": -0.8, "HSE06": -0.57}, "methods_on_its_sign": "they agree", "mean_from_3_to_6_in_the_cell": {"r²SCAN+rVV10": -0.78, "RPBE": -0.45, "rev-vdW-DF2": -0.77, "HSE06": -0.53}}, {"reaction": "H(surface) + 1/2 Cl₂(g) → Cl(surface) + 1/2 H₂(g)", "mean_from_the_starting_surface": {"r²SCAN+rVV10": -1.77, "RPBE": -1.4, "rev-vdW-DF2": -1.66, "HSE06": -1.55}, "methods_on_its_sign": "they agree"}], "taking_off_an_atom": {"about": "The energy to take one atom of the surface into the gas, alone or with ligands from within 5 Å. PET-MAD-S ranked up to 12 unlike atoms that have enough within that reach, mostly with only their own and the nearest others, and DFT relaxed what the easiest of those left behind. That had no further search, so each value is an upper bound on its reaction's energy in this cell. A lone atom was taken from a modified site. Bonds and moves are net changes, since a like atom can drop into the hole. Only these products were tried.", "from_this_surface": [{"leaves_as": "SiCl(g)", "its_unpaired_electrons_in_r²SCAN+rVV10": 1, "energy_eV": {"r²SCAN+rVV10": 5.55, "RPBE": 4.2, "rev-vdW-DF2": 5.04, "HSE06": 5.26}, "methods_on_the_sign": "they agree", "bonds_cut": {"Si–Si": 3}, "net_bonds_gained_by_the_rest": {"Si–Si": 2}, "its_ligands": "It had 1 of its 1 ligand already.", "atoms_tried": 4, "largest_move_of_the_rest_Å": 1.26, "doubts": ["Some of these results are doubtful; see the notes after them."], "notes_on_the_results": {"doubts": ["It has little or no gap in r²SCAN+rVV10, and the mesh was chosen for a slab with one."]}}, {"leaves_as": "SiCl₂(g)", "its_unpaired_electrons_in_r²SCAN+rVV10": 0, "energy_eV": {"r²SCAN+rVV10": 5.21, "RPBE": 3.6, "rev-vdW-DF2": 4.68, "HSE06": 4.84}, "methods_on_the_sign": "they agree", "bonds_cut": {"Si–Si": 3, "Si–Cl": 1}, "net_bonds_gained_by_the_rest": {"Si–Si": 2}, "its_ligands": "It had 1 of its 2 ligands, and took 1 from other atoms.", "atoms_tried": 3, "largest_move_of_the_rest_Å": 1.29, "doubts": ["Some of these results are doubtful; see the notes after them."], "notes_on_the_results": {"doubts": ["It has little or no gap in r²SCAN+rVV10, and the mesh was chosen for a slab with one."]}}, {"leaves_as": "SiCl₄(g)", "its_unpaired_electrons_in_r²SCAN+rVV10": 0, "energy_eV": {"r²SCAN+rVV10": 5.63, "RPBE": 3.91, "rev-vdW-DF2": 5.43, "HSE06": 5.1}, "methods_on_the_sign": "they agree", "bonds_cut": {"Si–Si": 3, "Si–Cl": 3}, "net_bonds_gained_by_the_rest": {"Si–Si": 1}, "its_ligands": "It had 1 of its 4 ligands, and took 3 from other atoms.", "atoms_tried": 2, "largest_move_of_the_rest_Å": 1.73}], "from_the_starting_surface": [{"leaves_as": "SiH(g)", "its_unpaired_electrons_in_r²SCAN+rVV10": 1, "energy_eV": {"r²SCAN+rVV10": 6.34, "RPBE": 5.36, "rev-vdW-DF2": 5.85, "HSE06": 6.21}, "methods_on_the_sign": "they agree", "bonds_cut": {"Si–Si": 3}, "net_bonds_gained_by_the_rest": {"Si–Si": 2}, "its_ligands": "It had 1 of its 1 ligand already.", "atoms_tried": 2, "largest_move_of_the_rest_Å": 1.29, "doubts": ["Some of these results are doubtful; see the notes after them."], "notes_on_the_results": {"doubts": ["It has little or no gap in r²SCAN+rVV10, and the mesh was chosen for a slab with one."]}}]}, "the_modified_layer": {"about": "All in r²SCAN+rVV10, as means over each group. For the surface's own atoms, two numbers are the values before and after the modification. Bonds are judged by distance. A back bond joins two of the starting surface's atoms, other than H and terminal groups, and counts as broken once it's 25% longer or another atom has gone into it. ICOHP (more negative for a stronger covalent bond, and not a bond energy) and the bond order ICOBI come from our DFT code's own, still provisional projection, and compare only between bonds of the same elements. Bader's charges are left out where their basins are in doubt. Löwdin's depend on the projection, and show only trends.", "added_atoms": [{"atoms": "6 Cl, bonded to 1 Si", "height_over_those_Å": 1.75, "Bader_charge_e": -0.77, "Löwdin_charge_e": -0.22, "Cl–Si": {"length_Å": 2.08, "ICOHP_eV": -6.86, "ICOBI": 0.87}}], "lowest_and_highest_added_atom_over_the_starting_top_Å": [0.51, 0.51], "mean_distance_to_the_nearest_like_added_atom_Å": {"Cl": 3.84}, "the_surface's_atoms": [{"atoms": "6 Si, bonded to 1 Cl of the added atoms", "rise_Å": -0.03, "Bader_charge_e": [0.67, 0.57], "change_of_Löwdin_charge_e": 0.23, "back_bonds_an_atom": {"before": 3.0, "kept": 3.0}, "kept_back_bonds": {"to": "Si", "length_Å": [2.346, 2.339], "ICOHP_eV": [-5.56, -5.59], "ICOBI": [0.951, 0.915]}}], "broken_back_bonds_in_the_cell": 0}, "levels_eV": {"about": "The edges are the highest filled and lowest empty levels on the mesh, from the vacuum over the top face. The whole slab's are often states of its untreated back, so the upper half's take only levels with a third or more of their weight above about the starting slab's middle, and can jump by 1 eV or more as a level crosses that share. They are a thin slab's, which may be surface states, and aren't the bulk's ionisation energy or electron affinity.", "edges": {"r²SCAN+rVV10": {"before": {"whole_slab": [-4.82, -3.59], "upper_half": [-4.82, -3.59]}, "after": {"whole_slab": [-5.62, -4.41], "upper_half": [-5.62, -4.41]}}, "HSE06": {"before": {"whole_slab": [-5.05, -3.4], "upper_half": [-5.05, -3.4]}, "after": {"whole_slab": [-5.91, -4.28], "upper_half": [-5.91, -4.28]}}}, "rise_of_the_vacuum_level_over_the_held_atoms'_potential": {"r²SCAN+rVV10": 0.81, "RPBE": 0.77, "rev-vdW-DF2": 0.78, "HSE06": 0.86}}, "other_structures": {"others_that_r²SCAN+rVV10_relaxed_to_within_0.01_to_0.2_eV_a_cell": 3, "some_with_other_sites_or_bonds (which needn't be the next lowest)": [{"r²SCAN+rVV10_energy_above_this_one_eV_a_cell": 1.06, "added_atoms": "6 Cl bonded to 1 Si. Broken bonds of the surface's own: 1. New ones: 1."}]}, "structure": {"about": "Relaxed in r²SCAN+rVV10, in Cartesian Å, and without its 48 deepest atoms.", "cell": [[11.531, 0.0, 0.0], [0.0, 10.872, 0.0], [0.0, 0.0, 30.0]], "added": ["Cl 0.00 6.54 12.60", "Cl 3.85 6.54 12.60", "Cl 0.00 1.11 12.60", "Cl 7.69 6.54 12.60", "Cl 3.85 1.11 12.60", "Cl 7.69 1.11 12.60"], "others": ["H 1.92 8.71 12.12", "H 1.92 3.28 12.12", "H 9.61 3.28 12.12", "H 5.77 3.28 12.12", "H 9.61 8.71 12.12", "H 5.77 8.71 12.12", "Si 1.92 4.09 10.87", "Si 1.92 9.52 10.87", "Si 5.77 4.09 10.87", "Si 9.61 4.09 10.87", "Si 5.77 9.52 10.87", "Si 9.61 9.52 10.87", "Si 0.00 5.42 10.85", "Si 3.85 10.85 10.85", "Si 3.85 5.42 10.85", "Si 7.69 10.85 10.85", "Si 7.69 5.42 10.85", "Si 0.00 10.85 10.85", "Si 1.92 8.16 8.96", "Si 1.92 2.72 8.96", "Si 5.77 2.72 8.96", "Si 9.61 8.16 8.96", "Si 5.77 8.16 8.96", "Si 9.61 2.72 8.96", "Si 3.85 1.37 8.96", "Si 7.69 6.80 8.96", "Si 0.00 6.80 8.96", "Si 3.85 6.80 8.96", "Si 7.69 1.37 8.96", "Si 0.00 1.37 8.96"]}, "run_times": ["r²SCAN+rVV10 relaxation of the starting surface in our DFT code, with other functionals' single points (84 atoms): 344 s on 16 vCPUs (AMD EPYC).", "r²SCAN+rVV10 relaxations of a gas in our DFT code, with other functionals' single points, 7 runs (2 to 5 atoms): 29 to 682 s each on 8 vCPUs (AMD EPYC).", "relaxations with the treatment undone, on the learned potential PET-MAD-S (1.6): 186 s on 16 vCPUs (AMD EPYC 9755).", "r²SCAN+rVV10 relaxations of the surfaces that products leave behind, in our DFT code, with other functionals' single points, 2 runs (79 to 82 atoms): 886 to 9,020 s each on 16 vCPUs (AMD EPYC, Intel Xeon 6975P-C).", "HSE06 single points in our DFT code, from r²SCAN+rVV10's states, 2 runs (79 to 84 atoms): 1,144 to 1,727 s each on 32 vCPUs (Intel Xeon).", "a look for atoms to remove, on the learned potential PET-MAD-S (1.6), 2 runs: 26 to 44 s each on 16 vCPUs (Intel Xeon).", "basin hopping on the learned potentials PET-MAD-XS and PET-MAD-S (1.6), 2 runs (84 atoms): 971 to 1,118 s each on 16 vCPUs (Intel Xeon).", "r²SCAN+rVV10 relaxations of a coverage's candidates in our DFT code, with other functionals' single points (84 atoms): 1,745 s on 16 vCPUs (Intel Xeon).", "relaxations with a learned potential, and not DFT, 2 runs (84 atoms): 1 s each on one shared H100."]}